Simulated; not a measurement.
{"formula": "Yb2P2O7", "space_group": "C2/m", "property": "relaxed structure and formation energy", "method": {"name": "r²SCAN", "program": "our DFT code", "known_error": "On oxides and halides in our tests, it missed measured formation enthalpies by 0.07 eV per atom and volumes by 1% on average. Its competing phases and elements may have used any of our builds. Put on one zero, their energies agreed within 0.13 meV per atom in nine of ten, but about one magnetic run in fifty ended in another state."}, "notes": ["A learned potential took the relaxation's first steps, and DFT finished it. No distortion of lower symmetry was looked for, except any that an order of spins or orbitals brings, so the crystal may be unstable against one.", "The hull is built from a list of measured and predicted phases of these elements, in the same method. Most of those were relaxed by a learned potential and then loosely by DFT, which in a few left the potential's cell as it was.", "A label such as O1 counts that element's sites, in the structure's order.", "The formation energy is relative to fcc Yb, black P (measured enthalpies usually start from red P or else from white P, which lies higher) and O₂ molecules.", "Our list of phases has no other structure of this formula, so none was compared.", "r²SCAN binds trivalent Yb too weakly, by about 0.6 eV for each Yb atom beyond its usual error, and divalent YbCl₂ by 0.4, in our tests against measurement.", "With spin–orbit coupling a gap in r²SCAN is usually too narrow, so it needn't be nearer the real one than the gap without."], "caution": "Some of these results are doubtful; see the notes after them.", "structure": {"cell": {"a": 6.892, "b": 9.234, "c": 4.688, "beta": 100.58}, "sites": [["Yb", "4g", 0, 0.3072, 0], ["P", "4i", 0.2135, 0, 0.413], ["O", "2c", 0, 0, 0.5], ["O", "4i", 0.3594, 0, 0.698], ["O", "8j", 0.2261, 0.1372, 0.236]], "relaxed_in": "r²SCAN", "before_relaxation": {"source": "a calculated one from the Alexandria database", "space_group": "C2/m", "cell": {"a": 6.981, "b": 9.341, "c": 4.753, "beta": 100.55}, "sites": [["Yb", "4g", 0, 0.3085, 0], ["P", "4i", 0.2122, 0, 0.4124], ["O", "2c", 0, 0, 0.5], ["O", "4i", 0.3577, 0, 0.696], ["O", "8j", 0.2246, 0.137, 0.2364]]}}, "values": {"formation_energy_eV_per_atom": -2.886, "energy_above_hull_meV_per_atom": 122, "cohesive_energy_eV_per_atom": 5.68, "band_gap_eV": 0.16, "gap_is_direct": true, "least_direct_gap_eV": 0.16, "density_g_per_cm3": 5.89, "volume_Å3_per_atom": 13.33, "magnetic_order": "none", "formation_energy_with_spin_orbit_eV_per_atom": -2.866, "band_gap_with_spin_orbit_eV": 0.0, "states_at_fermi_level_with_spin_orbit_per_eV_per_atom": null, "dimensions_of_bonding": 3, "is_polar": false, "nearest_neighbours_Å": {"P–O": 1.52, "Yb–O": 2.34}, "neighbours": {"Yb": "6 O (2 at 2.34, 2 at 2.37 and 2 at 2.41 Å)", "P": "4 O (1 at 1.52, 2 at 1.53 and 1 at 1.60 Å)", "O1": "2 P at 1.60 Å (180° apart)", "O2": "1 P at 1.52 Å and 2 Yb at 2.37 Å", "O3": "1 P at 1.53 Å and 2 Yb at 2.34 and 2.41 Å"}, "shortest_distances_of_other_pairs_Å": {"Yb–Yb": 3.56}, "lowest_mixture_of_other_formulas": [{"formula": "YbPO4", "space_group": "I4_1/amd", "share_of_atoms": 0.916, "formation_energy_eV_per_atom": -3.079, "structure_is_from": "the Materials Project"}, {"formula": "Yb3O4", "space_group": "Pnma", "share_of_atoms": 0.045, "formation_energy_eV_per_atom": -3.452, "structure_is_from": "the Materials Project"}, {"formula": "YbP3", "space_group": "P-1", "share_of_atoms": 0.039, "formation_energy_eV_per_atom": -0.8, "structure_is_by_analogy": true}], "energy_above_that_mixture_meV_per_atom": 122}, "notes_on_the_results": {"notes": ["The values with spin–orbit coupling rest on a further run, with no atom moved. All the others leave it out. In our tests on six compounds, our DFT code and VASP differed by 0.01 eV per atom on average in the coupling's effect on the formation energy. The states vary steeply with energy near the Fermi level, so their average can be far from the density at that level itself.", "With a gap as narrow as this crystal's, r²SCAN can put the wrong valley lowest, as it does in Ge.", "Through its 6 O, Yb shares edges with 3 Yb, and corners with 6 P. Through its 4 O, P shares corners with 6 Yb and 1 P (P–O–P 180°).", "No moments survive from a start with parallel spins.", "The band gap is direct, at Γ. r²SCAN puts ytterbium's filled 4f states too high, so the real gap may be much wider than r²SCAN's.", "With spin–orbit coupling it has no gap, as the valence and conduction bands touch."]}, "run_times": {"relaxation_and_ground_state": ["The learned potential PET-MAD, first guess at the structure, which DFT may not use (11 atoms): 12 s on 4 vCPUs (Intel Xeon).", "Our DFT code, r²SCAN single point, 5 runs (11 atoms): from 8 s (96 k-points, light settings) to 27 s (288 k-points) on 4 vCPUs (Intel Xeon), summing to 71 s.", "Our DFT code, r²SCAN relaxation (11 atoms, 120 k-points, 7 steps): 8 s on 16 vCPUs (AMD EPYC).", "Our DFT code, r²SCAN single point with band energies (11 atoms, 196 k-points, bands at 258 k-points): 10 s on 16 vCPUs (AMD EPYC).", "Our DFT code, r²SCAN single point with band energies (11 atoms, 196 k-points, bands at 30 k-points): 36 s on 4 vCPUs (Intel Xeon).", "Our DFT code, r²SCAN+SOC single point with band energies (11 atoms, 96 k-points, bands at 12 k-points): 8 s on 16 vCPUs (AMD EPYC).", "Our DFT code, r²SCAN+SOC single point with density of states (11 atoms, 150 k-points, 1,200-point k-mesh for the density of states): 93 s on 16 vCPUs (AMD EPYC).", "Together these used 40 vCPU-minutes."]}}